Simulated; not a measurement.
{"formula": "C22H10F6", "space_group": "P2_1/c", "property": "effective masses", "method": {"name": "r²SCAN+rVV10 without spin–orbit coupling or phonons, as the bare bands' conductivity masses, averaged over each edge's carriers at 300 K", "program": "The DFT code and BoltzTraP2 26.3.1", "known_error": "We have no test on crystals of molecules or on bands as narrow as its electrons', whose masses depend strongly on the functional, and whose real carriers often hop as small polarons."}, "notes": ["A carrier's mass is the harmonic mean over directions.", "The distance to the next band is the least at one k-point, among the states within 0.1 eV of the edge.", "A density-of-states mass gives the effective density of states at 300 K, and can lie under the conductivity mass where a band isn't parabolic.", "The remaining notes are on the crystal's structure and ground state.", "In a crystal of molecules, the gap in r²SCAN+rVV10 was typically 35 to 45% narrower than by G₀W₀ in our tests."], "values": {"electron_mass_mₑ": 16, "electron_masses_by_direction_mₑ": {"at 2° from the normal to the ab plane": 8.4, "at 2° from a": 24, "along b": 43}, "electron_density_of_states_mass_mₑ": 8.6, "effective_density_of_conduction_states_at_300_K_per_cm3": 6.4e+20, "conduction_bottom_at": "Γ", "distance_to_the_next_conduction_band_eV": 0.0, "hole_mass_mₑ": 2.9, "hole_masses_by_direction_mₑ": {"along b": 1.6, "at 2° from c": 2.7, "at 2° from the normal to the bc plane": 35}, "hole_density_of_states_mass_mₑ": 3.5, "effective_density_of_valence_states_at_300_K_per_cm3": 1.7e+20, "valence_top_at": "Γ", "distance_to_the_next_valence_band_eV": 0.09}, "structure": {"cell": {"a": 6.7, "b": 13.105, "c": 9.045, "beta": 105.82}, "sites": [["C", "4e", 0.0178, 0.1046, 0.0238], ["C", "4e", 0.0775, 0.5663, 0.6212], ["C", "4e", 0.0963, 0.0382, 0.145], ["C", "4e", 0.2408, 0.5437, 0.1126], ["C", "4e", 0.2813, 0.0558, 0.6652], ["C", "4e", 0.3002, 0.6258, 0.2117], ["C", "4e", 0.3828, 0.075, 0.8198], ["C", "4e", 0.4065, 0.6105, 0.3663], ["C", "4e", 0.4226, 0.1762, 0.8793], ["C", "4e", 0.448, 0.5089, 0.4217], ["C", "4e", 0.4751, 0.6932, 0.4708], ["H", "4e", 0.1608, 0.5574, -0.0068], ["H", "4e", 0.2326, 0.1196, 0.5873], ["H", "4e", 0.265, 0.7029, 0.1697], ["H", "4e", 0.3691, 0.2397, 0.8018], ["H", "4e", 0.4438, 0.7294, 0.928], ["F", "4e", 0.0323, 0.205, 0.047], ["F", "4e", 0.1502, 0.6301, 0.7382], ["F", "4e", 0.1905, 0.0748, 0.2837]], "relaxed_in": "r²SCAN+rVV10", "starting_structure": "a measured one from the Crystallography Open Database"}, "ground_state": {"method": "r²SCAN+rVV10", "program": "dft", "energy_above_hull_meV_per_atom": 274, "magnetic_order": "none"}, "notes_on_the_results": {"notes": ["The remaining notes are on the crystal's structure and ground state.", "Its volume ends 5% smaller than in the measured structure from which it began. The calculation leaves out thermal and zero-point expansion."]}, "run_times": {"this_property": ["r²SCAN+rVV10 single point with band energies, 5 runs (76 atoms, 12 k-points): from 42 s (bands at 181 k-points) to 2.1 min (bands at 320 k-points) on 16 vCPUs, summing to 6.3 min.", "BoltzTraP2, band interpolation and Boltzmann transport (76 atoms, 4 bands, 313 irreducible k-points): 5 s on 4 vCPUs (AMD EPYC).", "Together these used 1.7 vCPU-hours."]}}